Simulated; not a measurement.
{"formula": "MgSn2O3", "space_group": "Pnma", "property": "self-trapping of a carrier as a small polaron", "of": {"carrier": "electron"}, "method": {"name": "r²SCAN supercell at one k-point, searched from several distortions in PBEsol, with the carrier's self-interaction avoided by taking its energy from an orbital of the distorted, neutral cell and its forces from a run with a twentieth of it", "program": "VASP 6.6.1, with our DFT code for the permittivities", "known_error": "In 34 cases in oxides and halides, of which only three were free holes, it agreed with measurement on whether a carrier traps itself."}, "notes": ["A starting distortion around a single atom was calculated for Sn, and for no other element.", "Only a few of the crystal's bonds and sites were distorted, so a trap elsewhere isn't ruled out.", "The values leave out spin–orbit coupling.", "The remaining notes are on the crystal's structure and ground state.", "The gap in r²SCAN is typically 20 to 30% too narrow, by our tests."], "values": {"trapping_energy_eV": 0.0}, "structure": {"cell": {"a": 6.298, "b": 3.62, "c": 16.485}, "sites": [["Mg", "4c", 0.2205, 0.25, 0.1681], ["Sn", "4c", 0.2677, 0.25, 0.5037], ["Sn", "4c", 0.3571, 0.25, 0.8326], ["O", "4c", 0.0409, 0.25, 0.2675], ["O", "4c", 0.088, 0.25, 0.0513], ["O", "4c", 0.1771, 0.25, 0.6346]], "relaxed_in": "r²SCAN", "starting_structure": "a calculated one from the Open Quantum Materials Database"}, "ground_state": {"method": "r²SCAN", "program": "our DFT code", "energy_above_hull_meV_per_atom": 101, "magnetic_order": "none"}, "notes_on_the_results": {"notes": ["The supercell has 96 atoms, and its images lie 9.6 Å apart. In that cell, at one mean-value k-point, away from Γ, VASP relaxed four starting distortions with PBEsol, in which none bound the electron, and then the likeliest of them with r²SCAN. In r²SCAN, at that k-point, the undistorted cell's lowest empty orbital is 71% on Sn and 27% on O, counting only what lies within spheres about the atoms, which would miss much of it if it is s-like.", "No self-trapped electron was found. From the likeliest starting structure it spread too far to count as localised in both functionals, even when the forces that it exerts on the atoms were artificially increased. So the trapping energy is given as 0. A large polaron, wider than the cell, isn't ruled out."]}, "run_times": {"this_property": ["Our DFT code, r²SCAN single point (24 atoms, 30 k-points): 14 s on 4 vCPUs (AMD EPYC).", "Our DFT code, r²SCAN DFPT Γ-point phonons, permittivity and Born charges with their ground state (24 atoms, 48 k-points, 231-point k-mesh for the density and further k-points of its own for the field's response): 4.8 min on 16 vCPUs (AMD EPYC)."]}}